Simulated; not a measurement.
{"formula": "Ti2CuZn3", "space_group": "Fmmm", "property": "orbital make-up of the electronic states", "method": {"name": "r²SCAN, with Löwdin's projections of the states", "program": "our DFT code", "known_error": "In our tests on 61 crystals, our DFT code and VASP agreed within 0.05 eV on a centre and 1 point on a share nine times in ten, but another choice of orbitals often changes a share by 10 to 60% of itself, and typically moves a centre by 0.1 eV, or by 0.3 for an early metal's d and 0.7 for a metal's p."}, "notes": ["Our DFT code projects the states on free atoms' orbitals, made orthogonal by Löwdin's method, and our own script averages over energy, so counts and shares are approximate.", "A shell's centre is the mean energy of the middle 80% of its filled states, over all its element's atoms, and its marks are the means around their 10% and 90% points. Its count includes its share of the bonds, so a formally empty shell has one too.", "In our tests against measurement (in arXiv:1505.05245 and arXiv:2007.11150), r²SCAN put the d states of Zn and Cd 1.6 to 3.2 eV too high.", "Energies are from the Fermi level, and states are counted down to −12 eV, or −17 for Ti 3d and Zn 3d. A shell may have gaps between its marks, so its centre is a mean and needn't be a level. Weight in a distant band can pull a mark far out, and the centre too.", "Densities of states are of both spins, and are converged to about 5%, except beside narrow peaks and in dips. Those at the Fermi level are averaged over about 0.1 eV, so beside a steep edge they take in its tail.", "The rest of the states lies in shells that aren't named, such as most elements' outer s, or in no orbital, as between the atoms. Most metals' empty p shells aren't projected on, so their neighbours' counts and shares take in part of that weight.", "The remaining notes are on the crystal's structure and ground state.", "r²SCAN can give a metal moments that are too large, or that the real one lacks, and can choose the wrong order."], "caution": "The crystal's structure or ground state is in some doubt; see the notes after the results.", "structure": {"cell": {"a": 5.666, "b": 8.436, "c": 14.601}, "sites": [["Ti", "8f", 0.25, 0.25, 0.25], ["Ti", "8g", 0.2454, 0, 0], ["Cu", "8i", 0, 0, 0.1666], ["Zn", "8i", 0, 0, 0.3321], ["Zn", "16m", 0, 0.2488, 0.084]], "relaxed_in": "r²SCAN", "starting_structure": "a calculated one from the Alexandria database"}, "values": {"filled_shells": {"Ti 3d": {"electrons_per_atom": 3.2, "centre_eV": -1.59, "lower_mark_eV": -4.8, "upper_mark_eV": -0.3}, "Cu 3d": {"electrons_per_atom": 9.7, "centre_eV": -3.31, "lower_mark_eV": -4.0, "upper_mark_eV": -2.6}, "Zn 3d": {"electrons_per_atom": 9.9, "centre_eV": -7.42, "lower_mark_eV": -7.9, "upper_mark_eV": -6.9}}, "states_at_the_fermi_level_per_eV_per_atom": 0.43, "mean_states_per_eV_per_atom_in_ranges_from_the_fermi_level": {"−1.5 to 0 eV": 0.68, "−0.3 to 0 eV": 0.53, "0 to 0.3 eV": 0.45, "0 to 1.5 eV": 0.78}, "shares_at_the_fermi_level_percent": {"Ti 3d": 70, "Cu 3d": 4, "Zn 3d": 2, "the rest": 25}, "states_at_the_fermi_level_per_eV_per_atom_of_its_element": {"Ti 3d": 0.91, "Cu 3d": 0.095, "Zn 3d": 0.013}}, "ground_state": {"method": "r²SCAN", "program": "our DFT code", "energy_above_hull_meV_per_atom": 54, "magnetic_order": "ferromagnetic", "kind_of_order_is_decided_in_this_method": false}, "notes_on_the_results": {"notes": ["Within 1.5 eV of the Fermi level the density of states, per eV and atom and averaged over about 0.1 eV, is highest (1.18) at +0.75 eV. Within 1.5 eV of the Fermi level it is lowest (0.43) at +0.05 eV.", "The remaining notes are on the crystal's structure and ground state.", "The magnetic order is undecided, since the lowest states are too close to rank with confidence."]}, "run_times": {"this_property": ["Our DFT code, r²SCAN single point with density of states (12 atoms, 8×8×8 k-mesh, 15×15×15 k-mesh for the density of states, spin-polarised): 3.8 min on 16 vCPUs (Intel Xeon)."]}}